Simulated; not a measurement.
{"material": "amorphous Ni₆₁Al₂₅Nb₉Ta₅", "family": "amorphous metals", "design": {"base": "Ni", "second": "Nb", "second_percent": 9, "third": "Al", "third_percent": 25, "fourth": "Ta", "fourth_percent": 5}, "nominal_atomic_percent": {"Al": 25.0, "Nb": 9.0, "Ni": 61.0, "Ta": 5.0}, "method": "One cell of this glass, which learned potentials quenched from the melt and DFT then relaxed. One cell's values scatter about the glass's. So fast a quench leaves more disorder than a real glass has, and the composition may really crystallise or unmix. VASP then calculated the cells in r²SCAN at one k-point, without spin. A cell counts as relaxed if no force is over 0.15 eV/Å. For the moduli, our DFT code relaxed the atoms of this cell further, to a tolerance of 0.01 eV/Å, in r²SCAN at one k-point, at VASP's volume and with spin treated as in VASP. No atom moved by more than 0.05 Å. Our DFT code then relaxed the atoms again under each of six strains, at ±1%. A cell gives no moduli if an atom then moves by over 0.15 Å. One k-point is coarse for a metal, so a finer mesh could move the moduli either way. The moduli are Voigt's averages, an upper bound. Neighbours are counted within the mean of their solid-angle shells, and their means are over the atoms. The mean bond length averages each kind of bond's median. The formation energy is from the elements' crystals and molecules, whose runs had their own cutoff and k-meshes, with no correction.", "check_against_measurements": {"summary": "Against measurements on amorphous metals, this method's mean error, and its root-mean-square error in a change, were: density 3% high and 9% (31 cases); Young's modulus 9% low and 17% (58 cases, and 2 with no value). Over amorphous materials of all sorts, they were 1% high and 2% for 50 bond lengths, and 1% high and 13% for 53 coordination numbers. No formation energy or thermal conductivity was compared. Magnetisations were compared almost only for alloys rich in Fe, Co and Ni. The spins start parallel, so a dilute alloy can keep a moment here and really be no ferromagnet, as Co₄₅Y₅₅ did, with 0.12 T. Moduli for which DFT relaxed the atoms under strain, as here, weren't compared with measurements. In those that were, a learned potential proposed how the atoms shift, which relaxes them less fully, and so gives stiffer values. So this record's method is probably further below measured moduli, on average, than that comparison shows.", "properties": {"density": {"bar": "missed, with an error in a change of 9%, against a bar of 5.5% and 80% for predicting no change", "least_change_taken_as_resolved": "10%"}, "Young's modulus": {"bar": "unchecked", "least_change_taken_as_resolved": "22%"}}}, "known_limit": "The mean bond length averages each kind of bond's median length, by their numbers. So it isn't a true mean, and can't show a tail of long bonds.", "atoms_in_the_cell": {"Al": 26, "Nb": 9, "Ni": 63, "Ta": 5}, "density_g_per_cm3": 7.977, "youngs_modulus_gpa": 121.878, "mean_coordination": 12.175, "mean_bond_length_angstrom": 2.591, "formation_energy_ev_per_atom": -0.325, "bulk_modulus_gpa": 187.817, "shear_modulus_gpa": 43.783, "failures": [], "structure_from_the_learned_potential": {"cubic_cell_side_angstrom": 10.836, "positions_angstrom": {"Al": [[8.884, 8.288, 3.517], [2.324, 2.955, 1.447], [0.657, 10.181, 6.083], [1.488, 2.788, 8.33], [1.138, 1.587, 4.389], [5.599, 4.186, 4.721], [6.16, 5.641, 8.683], [6.657, 6.63, 1.531], [5.172, 10.195, 8.358], [9.867, 4.057, 6.567], [7.236, 2.132, 3.003], [4.061, 7.956, 1.877], [7.917, 5.817, 6.39], [10.466, 9.706, 1.592], [6.18, 1.806, 8.106], [4.01, 10.627, 1.452], [1.5, 5.048, 10.522], [5.278, 7.678, 4.326], [6.742, 10.334, 4.494], [9.283, 0.094, 7.653], [1.31, 7.518, 2.399], [1.649, 5.468, 7.511], [3.604, 7.092, 6.49], [4.969, 2.34, 1.228], [10.331, 0.67, 10.376], [2.662, 7.792, 8.826]], "Nb": [[2.096, 9.912, 3.472], [4.366, 5.022, 0.652], [4.452, 0.523, 5.801], [6.346, 9.306, 0.053], [9.38, 8.93, 9.766], [8.959, 1.323, 5.001], [0.922, 5.694, 4.538], [7.508, 2.141, 0.008], [2.451, 0.681, 10.185]], "Ni": [[0.269, 4.376, 1.849], [7.993, 3.803, 4.848], [5.202, 0.793, 10.299], [0.396, 6.955, 9.005], [3.331, 5.119, 5.057], [4.561, 9.826, 3.684], [2.552, 7.103, 0.2], [8.927, 6.559, 8.389], [2.452, 5.492, 2.22], [1.02, 9.345, 9.627], [2.013, 9.339, 0.994], [5.645, 6.18, 6.25], [6.599, 8.808, 2.585], [0.235, 8.147, 4.606], [6.249, 0.303, 1.878], [7.406, 7.878, 5.281], [7.136, 4.734, 0.124], [4.678, 5.895, 3.08], [9.041, 9.662, 5.494], [8.241, 2.264, 7.088], [5.344, 9.01, 6.211], [10.106, 8.631, 7.453], [10.72, 1.85, 6.537], [7.494, 0.033, 9.243], [8.55, 8.186, 1.152], [7.037, 0.008, 6.756], [7.297, 7.237, 10.0], [9.823, 2.322, 8.789], [6.399, 1.982, 5.403], [3.381, 1.282, 3.195], [0.719, 0.464, 8.318], [10.445, 6.382, 6.643], [0.179, 7.702, 0.406], [3.846, 9.327, 10.226], [5.092, 7.786, 8.351], [4.957, 7.124, 10.559], [4.014, 3.658, 2.946], [3.824, 1.517, 8.26], [3.222, 3.185, 9.988], [1.837, 3.618, 3.643], [6.533, 3.928, 6.984], [1.442, 7.883, 6.776], [1.336, 0.747, 1.672], [10.307, 3.464, 4.171], [10.03, 6.596, 2.349], [1.541, 3.606, 6.035], [8.428, 10.646, 2.928], [3.631, 2.697, 5.114], [2.78, 10.042, 7.912], [2.848, 7.403, 4.128], [5.506, 3.489, 9.598], [9.332, 5.973, 4.551], [0.754, 2.664, 10.639], [3.649, 5.58, 9.053], [10.614, 10.571, 3.79], [7.006, 5.993, 3.864], [8.104, 4.076, 8.868], [2.218, 1.201, 6.521], [2.968, 9.33, 5.622], [6.23, 4.213, 2.289], [10.56, 4.584, 8.91], [8.427, 10.725, 0.641], [9.459, 3.533, 0.094]], "Ta": [[10.082, 1.909, 2.089], [8.667, 4.523, 2.466], [7.44, 8.504, 7.636], [9.352, 5.959, 10.75], [4.074, 3.892, 7.269]]}}, "structure_relaxed_by_dft": {"cubic_cell_side_angstrom": 10.853, "positions_angstrom": {"Al": [[8.894, 8.257, 3.514], [2.338, 2.967, 1.445], [0.676, 10.216, 6.077], [1.457, 2.733, 8.34], [1.166, 1.629, 4.407], [5.606, 4.232, 4.736], [6.093, 5.611, 8.703], [6.642, 6.625, 1.504], [5.204, 10.214, 8.379], [9.918, 4.044, 6.515], [7.26, 2.106, 2.992], [4.037, 7.965, 1.894], [7.911, 5.739, 6.442], [10.504, 9.729, 1.569], [6.228, 1.794, 8.139], [4.004, 10.634, 1.433], [1.51, 5.048, 10.494], [5.315, 7.687, 4.348], [6.786, 10.341, 4.498], [9.259, 0.095, 7.634], [1.311, 7.575, 2.43], [1.641, 5.468, 7.536], [3.605, 7.083, 6.519], [4.959, 2.309, 1.277], [10.281, 0.696, 10.379], [2.676, 7.83, 8.835]], "Nb": [[2.154, 9.949, 3.529], [4.396, 4.978, 0.613], [4.497, 0.53, 5.853], [6.357, 9.299, 0.059], [9.39, 8.937, 9.783], [8.995, 1.364, 4.983], [0.952, 5.76, 4.596], [7.538, 2.175, 0.083], [2.398, 0.677, 10.223]], "Ni": [[0.276, 4.383, 1.783], [7.983, 3.82, 4.807], [5.218, 0.804, 10.333], [0.409, 6.976, 9.011], [3.354, 5.13, 5.065], [4.612, 9.846, 3.688], [2.513, 7.127, 0.191], [8.951, 6.598, 8.403], [2.434, 5.546, 2.205], [1.041, 9.344, 9.696], [2.034, 9.363, 1.029], [5.663, 6.208, 6.275], [6.644, 8.776, 2.598], [0.23, 8.215, 4.59], [6.215, 0.263, 1.945], [7.468, 7.844, 5.339], [7.133, 4.741, 0.098], [4.679, 5.924, 3.077], [9.09, 9.677, 5.466], [8.247, 2.311, 7.064], [5.384, 9.013, 6.22], [10.118, 8.67, 7.436], [10.742, 1.828, 6.554], [7.539, 0.063, 9.288], [8.57, 8.157, 1.146], [7.048, 10.844, 6.761], [7.289, 7.203, 10.022], [9.801, 2.32, 8.783], [6.392, 1.996, 5.393], [3.495, 1.291, 3.196], [0.654, 0.39, 8.327], [10.453, 6.368, 6.669], [0.18, 7.699, 0.426], [3.853, 9.377, 10.214], [5.111, 7.802, 8.366], [4.903, 7.167, 10.583], [3.984, 3.706, 2.943], [3.865, 1.523, 8.31], [3.188, 3.177, 9.99], [1.82, 3.684, 3.641], [6.466, 3.906, 7.003], [1.419, 7.89, 6.784], [1.367, 0.768, 1.755], [10.313, 3.545, 4.104], [10.075, 6.574, 2.392], [1.546, 3.604, 6.047], [8.461, 10.626, 2.93], [3.61, 2.704, 5.086], [2.773, 10.094, 7.959], [2.874, 7.453, 4.172], [5.487, 3.438, 9.641], [9.324, 5.994, 4.59], [0.757, 2.65, 10.667], [3.626, 5.606, 9.057], [10.663, 10.632, 3.762], [7.034, 6.019, 3.811], [8.111, 4.129, 8.811], [2.249, 1.18, 6.533], [3.014, 9.351, 5.694], [6.229, 4.197, 2.302], [10.566, 4.597, 8.855], [8.411, 10.752, 0.692], [9.509, 3.554, 0.025]], "Ta": [[10.09, 1.906, 2.106], [8.682, 4.502, 2.383], [7.453, 8.497, 7.693], [9.405, 5.974, 10.753], [3.996, 3.851, 7.265]]}}, "run_times": ["melt and quench on the learned potential PET-MAD-S 1.6, 4 runs (97 to 103 atoms): 3,636 to 4,432 s each on 4 vCPUs (AMD EPYC, Intel Xeon).", "tight r²SCAN relaxation in our DFT code, 6 runs (97 to 103 atoms): 26 to 33 s each on 16 vCPUs (AMD EPYC).", "r²SCAN relaxations in our DFT code at a strain of each sign, 33 runs (97 to 103 atoms): 49 to 215 s each on 16 vCPUs (AMD EPYC, Intel Xeon)."]}